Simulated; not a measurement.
{"formula": "Ga2SnF8", "space_group": "P-3m1", "property": "relaxed structure and formation energy", "method": {"name": "r²SCAN", "program": "dft", "known_error": "On oxides and halides in our tests, it missed measured formation enthalpies by 0.07 eV per atom and volumes by 1% on average. Its competing phases and elements may have used any of our builds. Put on one zero, their energies agreed within 0.13 meV per atom in nine of ten, but about one magnetic run in fifty ended in another state."}, "notes": ["A learned potential took the relaxation's first steps, and DFT finished it. No distortion of lower symmetry was looked for, except any that an order of spins or orbitals brings, so the crystal may be unstable against one.", "The values with spin–orbit coupling rest on a further run, with no atom moved. All the others leave it out.", "The hull is built from a list of measured and predicted phases of these elements, in the same method. Most of those were relaxed by a learned potential and then loosely by DFT, which in a few left the potential's cell as it was.", "A label such as F1 counts that element's sites, in the structure's order.", "The formation energy is relative to α-Ga, grey Sn and F₂ molecules.", "Our list of phases has no other structure of this formula, so none was compared.", "The gap of a halide in r²SCAN is typically 25 to 35% too narrow, by our tests."], "values": {"formation_energy_eV_per_atom": -2.637, "energy_above_hull_meV_per_atom": 131, "cohesive_energy_eV_per_atom": 4.09, "band_gap_eV": 3.09, "gap_is_direct": false, "least_direct_gap_eV": 3.27, "density_g_per_cm3": 4.33, "volume_Å3_per_atom": 14.3, "magnetic_order": "none", "formation_energy_with_spin_orbit_eV_per_atom": -2.633, "band_gap_with_spin_orbit_eV": 3.06, "least_direct_gap_with_spin_orbit_eV": 3.24, "dimensions_of_bonding": 3, "is_polar": false, "nearest_neighbours_Å": {"Ga–F": 1.8, "Sn–F": 2.39}, "neighbours": {"Ga": "5 F (3 at 1.80, 1 at 1.92 and 1 at 1.93 Å) [GaF₅ trigonal bipyramid]", "Sn": "6 F at 2.39 Å", "F1": "2 Ga at 1.92 and 1.93 Å (180° apart)", "F2": "1 Ga at 1.80 Å and 1 Sn at 2.39 Å (Ga–F–Sn 155°)"}, "shortest_distances_of_other_pairs_Å": {"Ga–Ga": 3.85, "Sn–Sn": 3.85}, "lowest_mixture_of_other_formulas": [{"formula": "GaF3", "space_group": "R-3c", "share_of_atoms": 0.727, "formation_energy_eV_per_atom": -2.903, "structure_is_from": "the Materials Project"}, {"formula": "SnF2", "space_group": "Pbcn", "share_of_atoms": 0.273, "formation_energy_eV_per_atom": -2.406, "structure_is_from": "our own calculations"}], "energy_above_that_mixture_meV_per_atom": 131}, "structure": {"cell": {"a": 6.868, "c": 3.85}, "sites": [["Ga", "2d", "1/3", "2/3", 0.2596], ["Sn", "1a", 0, 0, 0], ["F", "2d", "1/3", "2/3", 0.7593], ["F", "6i", 0.1821, 0.8179, 0.2604]], "relaxed_in": "r²SCAN", "before_relaxation": {"source": "a calculated one from the Alexandria database", "space_group": "P-3m1", "cell": {"a": 6.951, "c": 3.932}, "sites": [["Ga", "2d", "1/3", "2/3", 0.2578], ["Sn", "1a", 0, 0, 0], ["F", "2d", "1/3", "2/3", 0.7572], ["F", "6i", 0.1818, 0.8182, 0.2588]]}}, "notes_on_the_results": {"notes": ["Through its 5 F, Ga shares corners with 2 Ga (Ga–F–Ga 180°) and 3 Sn. Through its 6 F, Sn shares corners with 6 Ga.", "The SnF₂ in the mixture lies 4 meV per atom below a measured form, which is in space group C2/c (COD 1523455).", "No moments survive from a start with parallel spins.", "The band gap is indirect, from H to A. The least direct gap lies at A."]}, "run_times": {"relaxation_and_ground_state": ["The learned potential PET-MAD, first guess at the structure, which DFT may not use (11 atoms): 18 s on 4 vCPUs (AMD EPYC).", "r²SCAN single point, 3 runs (11 atoms): from 6 s (36 k-points) to 9 s (288 k-points) on 4 vCPUs (AMD EPYC), summing to 23 s.", "r²SCAN relaxation (11 atoms, 72 k-points, 4 steps): 8 s on 4 vCPUs (AMD EPYC).", "r²SCAN single point with band energies, 2 runs (11 atoms, 72 k-points): 7 s (bands at 13 k-points) and 10 s (bands at 55 k-points) on 4 vCPUs (AMD EPYC).", "r²SCAN+SOC single point with band energies (11 atoms, 36 k-points, bands at 10 k-points): 13 s on 4 vCPUs (AMD EPYC).", "Together these used 5.3 vCPU-minutes."]}}